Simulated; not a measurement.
{"formula": "Ba4ZrSe6", "space_group": "R-3c", "property": "refractive index and optical absorption", "method": {"name": "r²SCAN+rVV10 by independent particles, moved to HSE06's gap, without excitons, local fields, phonons or spin–orbit coupling", "program": "dft", "known_error": "In our tests on 54 crystals with direct gaps over 1.2 eV, it missed the refractive index measured below the gap by 3% on average, while Abbe numbers were about a quarter too high, and absorption near the edge was often only half the measured."}, "notes": ["The onsets share the error of HSE06's gap. In our tests on 150 semiconductors to which it gave 1 to 4 eV, HSE06 missed the measured gap by 0.3 eV on average, and was up to about 1 eV too narrow in ionic ones.", "Coordinates of k are in the reciprocal axes of the conventional cell.", "The remaining notes are on the crystal's structure and ground state.", "The gap in r²SCAN+rVV10 is typically 20 to 30% too narrow, by our tests."], "caution": "Some of these results are doubtful; see the notes after them.", "structure": {"cell": {"a": 12.453, "c": 15.517}, "sites": [["Ba", "6a", 0, 0, 0.25], ["Ba", "18e", 0.3748, 0, 0.25], ["Zr", "6b", 0, 0, 0], ["Se", "36f", 0.0282, 0.1907, 0.3985]], "relaxed_in": "r²SCAN+rVV10", "starting_structure": "a guess, made by putting other elements into another crystal's structure, and relaxing or resizing it with learned potentials"}, "values": {"refractive_index_at_long_wavelengths": 2.5, "electronic_permittivity": 6.25, "refractive_index_at_589_nm": 2.83, "refractive_index_at_589_nm_by_polarisation": {"across c": 2.84, "along c": 2.81}, "birefringence_at_long_wavelengths": 0.012, "birefringence_at_589_nm": 0.024, "abbe_number": null, "onset_of_direct_absorption_at_1_per_μm_eV": 2.37, "onset_above_band_gap_eV": 0.07, "onset_of_direct_absorption_at_10_per_μm_eV": 2.58, "direct_absorption_at_589_nm_per_μm": 0, "efficiency_of_an_ideal_solar_cell_0.5_μm_thick_by_direct_absorption_percent": 14.4}, "ground_state": {"method": "r²SCAN+rVV10", "program": "dft", "energy_above_hull_meV_per_atom": 0, "magnetic_order": "none"}, "notes_on_the_results": {"notes": ["Every transition is moved up by 0.49 eV, which makes the least direct gap 2.36 eV, as in HSE06. The band gap in HSE06 is 2.30 eV, and without phonons nothing is absorbed between the two.", "The transition across r²SCAN+rVV10's least direct gap, at a point near k = (0.22, 0.22, 0), is weak: its Kane energy 2|p|²/m is 0.14 eV, as a mean over polarisations (0.19 across c and 0.04 along c). The first transition at that point whose mean Kane energy is 1 eV or more lies 1.90 eV higher.", "The polarisations' onsets lie close together: their spread, from where one reaches 1 per μm to where all do, is 0.06 eV.", "Up to 9 eV, the mean ε₂, smoothed by 0.1 eV, has peaks of 5.4 at 2.9 eV and 8.5 at 6.4 eV.", "The mean index rises by 0.5851 from 656 to 486 nm, for an Abbe number of 3.1, which doesn't count, since the crystal absorbs at or near those wavelengths.", "Sunlight (AM1.5G) offers 9.0 mA/cm² above the band gap of 2.30 eV, of which a film 500 nm thick on a mirror, with no reflection at its front, absorbs 7.8 by direct transitions. With only the radiative loss of a perfect absorber with that gap, a film's efficiency would be 14.4%.", "Spin–orbit coupling, which is left out, narrows the least direct gap by 0.13 eV, and may move the onsets by as much."]}, "run_times": {"this_property": ["HSE06 single point with band energies (22 atoms, 3×3×3 k-mesh, bands at 4 k-points): 82 s on 32 vCPUs (Intel Xeon).", "r²SCAN+rVV10 single point with independent-particle optics (22 atoms, 32 k-points, 318 bands, k·p interpolation between the k-points): 2.5 min on 4 vCPUs (AMD EPYC).", "r²SCAN+rVV10 single point with independent-particle optics (22 atoms, 32 k-points, 1 k-point for the optics, 93 empty bands): 57 s on 4 vCPUs (AMD EPYC).", "Together these used 58 vCPU-minutes."]}}